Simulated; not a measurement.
{"formula": "Tl2Nb6VCl18", "space_group": "R-3", "property": "surface energy and band edges", "of": {"face": "(1 1 -2 0)", "termination": "half a plane of Cl, with half a plane of Cl at 0.68 Å, half a plane of Cl at 1.17 Å, Cl at 1.31 Å, Nb at 1.60 Å, 2 Cl (out of 3 Cl) at 1.97 Å and Nb at 2.13 Å beneath it as cut"}, "method": {"name": "r²SCAN+U (U = 1 eV on V) on a slab, with HSE06 for the band edges that are marked so", "program": "dft"}, "notes": ["The cut isn't flat, but goes round some atoms.", "The cut breaks 8.9 Tl–Cl (3.48 to 3.50 Å) and 3.0 Nb–Cl (2.65 Å) bonds per nm², for the two new faces together.", "With a U, the d or f electrons at a face may have several states, and no other was sought.", "The slab is bare and stoichiometric. A learned potential (PET-OMat) chose its cut and starting positions, from which r²SCAN+U relaxed it, with its middle held.", "The values leave out spin–orbit coupling.", "The remaining notes are on the crystal's structure and ground state.", "In our tests on five chlorides and bromides, the gap in r²SCAN with a U was up to 1.5 eV too narrow.", "r²SCAN+U can choose the wrong magnetic order, or give one to a crystal that really has none."], "caution": "Some of these results are doubtful; see the notes after them.", "values": {"surface_energy_J_per_m2": null, "ionisation_energy_eV": null, "electron_affinity_eV": null}, "structure": {"cell": {"a": 9.202, "c": 25.345}, "sites": [["Tl", "6c", 0, 0, 0.278], ["Nb", "18f", 0.0439, 0.2016, 0.547], ["V", "3a", 0, 0, 0], ["Cl", "18f", 0.029, 0.2409, 0.9419], ["Cl", "18f", 0.0482, 0.2442, 0.1675], ["Cl", "18f", 0.0508, 0.2364, 0.389]], "relaxed_in": "r²SCAN+U (U = 1 eV on V)", "starting_structure": "a measured one from the Crystallography Open Database", "slab": {"atoms": 135, "thickness_A": 23.0, "surface_cell": {"a": 9.98, "b": 13.57, "gamma": 83.7}}}, "ground_state": {"method": "r²SCAN+U", "program": "dft", "energy_above_hull_meV_per_atom": 2, "magnetic_order": "ferromagnetic", "kind_of_order_is_decided_in_this_method": false}, "notes_on_the_results": {"notes": ["The slab, or the cell that it's set against, may not have kept the crystal's state of spins and orbitals, since the slab has under a quarter of that cell's gap. So its figures are unreliable, and none is given as a value.", "The remaining notes are on the crystal's structure and ground state.", "The magnetic order is undecided, since the lowest states are too close to rank with confidence. The spins lie 9.2 Å or more apart and hardly couple, so they would be paramagnetic at all but the lowest temperatures."], "on_the_method": {"known_error": "None applies, since it gives no value."}}, "run_times": {"this_property": ["The learned potential PET-OMat, first guess at the structure, which DFT may not use (27 atoms): 18 s on 4 vCPUs (AMD EPYC).", "The learned potential PET-OMat, screening and relaxations of candidate slabs, 5 runs: from 66 s (at most 96 atoms, 1 face) to 6.5 min (at most 96 atoms, 9 faces) on 16 vCPUs, summing to 17 min.", "r²SCAN+U relaxation in a fixed cell, 6 runs (spin-polarised, cell with vacuum): from 83 s (54 atoms, 9 k-points, 5 steps) to 5.5 min (135 atoms, 6 k-points, 5 steps) on 16 vCPUs (AMD EPYC), summing to 23 min.", "r²SCAN+U single point, 19 runs (spin-polarised): from 16 s (27 atoms, 4×4×4 k-mesh) to 7.8 min (81 atoms, 36 k-points, cell with vacuum) on 16 vCPUs (AMD EPYC), summing to 46 min.", "r²SCAN+U single point with band energies, 4 runs (spin-polarised): from 14 s (27 atoms, 50 k-points, bands at 1 k-point) to 8.0 min (135 atoms, 9 k-points, bands at 14 k-points, cell with vacuum) on 16 vCPUs (AMD EPYC), summing to 17 min.", "r²SCAN+U single point with band energies (27 atoms, 16 k-points, bands at 1 k-point, spin-polarised): 20 s on 4 vCPUs (AMD EPYC).", "HSE06 single point with band energies (27 atoms, 16 k-points, bands at 1 k-point, spin-polarised): 65 s on 16 vCPUs (AMD EPYC).", "PBEsol+U single point (27 atoms, 9 k-points, spin-polarised): 25 s on 4 vCPUs (AMD EPYC).", "HSE06 single point (27 atoms, 16 k-points, spin-polarised): 5.3 min on 16 vCPUs (AMD EPYC).", "HSE06 single point, 3 runs (4 k-points, spin-polarised, cell with vacuum): from 3.9 min (54 atoms) to 16 min (81 atoms) on 16 vCPUs (AMD EPYC), summing to 24 min.", "Together these used 36 vCPU-hours.", "These runs were for 5 cuts of its faces together."]}}